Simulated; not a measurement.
{"title": "Selective deposition: AlEt₃ [triethylaluminium] on a layer of the inhibitor SiMe₃(NMe₂) [(dimethylamino)trimethylsilane] on amorphous SiO₂ with 4.1 OH per nm²", "layer": {"each_molecule_binds_by": "SiMe₃(NMe₂) + H* → SiC₃H₉* + C₂H₇N", "molecules_in_the_full_cell": 4, "molecules_per_nm2": 2.8, "note": "The layer is taken as given here, whether or not it would form and last at a process's temperature."}, "notation": "A star marks what is bound to the surface, and an inhibitor's group is written as its formula in square brackets.", "series": [{"series": "Selective deposition: AlEt₃ [triethylaluminium] on a layer of SiMe₃(NMe₂) [(dimethylamino)trimethylsilane] on each surface", "what_changes": "the surface"}, {"series": "Selective deposition: each precursor on a layer of SiMe₃(NMe₂) [(dimethylamino)trimethylsilane] on amorphous SiO₂ with 4.1 OH per nm²", "what_changes": "the precursor"}, {"series": "Selective deposition: AlEt₃ [triethylaluminium] on a layer of each inhibitor on amorphous SiO₂ with 4.1 OH per nm²", "what_changes": "the inhibitor"}], "method": {"slab": "The slab was cut from a glass that the learned potential PET-MAD-S 1.6 quenched from the melt, and that r²SCAN+rVV10 relaxed to zero stress. Its lower part is held, and the cut bonds there are capped with H or OH. That potential chose which silanols to condense, and annealed the top, and r²SCAN+rVV10 then chose among several forms. Learned potentials proposed the layer's packing. For this record DFT relaxed all but the 34 held atoms of the slab's 149 (Si₃₃C₁₂H₄₄O₆₀), in a periodic cell of 12.05 by 12.04 Å at 91° (1.45 nm²) that is 30 Å high. Those atoms and that height are the full layer's.", "dft": "Plane-wave PAW DFT, with a cutoff of 540 eV (around which the plane waves fade out), the Γ point alone, Gaussian smearing of 0.01 eV and a dipole correction. Each gas is one molecule in a box, at the same cutoff. Structures were converged on r²SCAN+rVV10's own forces, to 0.05 eV/Å, or at worst 0.1, unless a doubt says otherwise, by our optimiser, in which a learned potential only chooses the next point. Each energy is then a single point with a search for lower electronic states, magnetic ones included. The values in HSE06-D3(BJ), optB88-vdW, rev-vdW-DF2 and ωB97M-V are such single points on r²SCAN+rVV10's structures, and not those methods' own minima or saddles.", "search": "The structures were proposed by the potential PET-MAD (PET-MAD-S 1.6, learned from r²SCAN without spin), with D3(BJ) added. For binding, the whole precursor was dropped on the layer from up to 32 starts, and the lowest were briefly annealed with the layer. A reaction's own start counts as bound too, unless the potential's way in to it has a hump that would hinder it. A lower start behind such a hump is noted, or listed as a reaction if it binds by over 1.8 eV. Each search's energies count from the lowest, in DFT, of a few forms of the layer alone, among them any lower one that it had itself made. These reactions were searched, unless a note says otherwise: the sort that is fastest on the clean face and up to two others, at the roomiest places that the layer leaves, and the likeliest of a few sorts of attack on the inhibitor. For each, the precursor was lowered into the layer from up to 32 starts, held with its bonds half made, and annealed. The lowest structures were climbed to saddles, or scanned along those bonds. Where the top was low, the precursor was also drawn back out by stages, to look for a higher point on its way in. DFT then converged the best path's top and its products, but didn't follow the path between them. A saddle has a negative curvature in DFT along the reacting bonds, and may have soft unstable motions besides. Where none was reached, the top is a structure that springs held, without the springs' energy, which can lie above or below the true saddle. Where the way in has a top too, the values are for the one whose free energy at 500 K is estimated to be higher, and each rate takes whichever is higher by its own method and temperature. A second learned potential also annealed some of the best structures, and its structure is used where DFT found that clearly lower. A lower pose or path, or another reaction altogether, may exist.", "states": "All of these are r²SCAN+rVV10's, unless a key names another method. An atom's number is its place in the cell, and a bonded neighbour is any atom within about 1.3 times the sum of the covalent radii, which at a saddle can be a mere contact. Energies count from the surface before the step, with any arriving gas far away. A slab's gap and edges are those of the whole thin slab at its k-points, surface states and underside included, so they aren't the material's own. The dipole is the whole cell's, and is positive where its positive end is on top. The room above a site is the mean distance to the inhibitors' nearest heavy atom from points 1.5, 3 and 4.5 Å above it, each counted up to 6 Å. Positions are those of the precursor and the atoms that hold it, with the vacuum along +z.", "rates": "Rates are by transition-state theory, from each named method's energies on r²SCAN+rVV10's structures, with a value for each temperature. The spread is the range of the methods' logarithms. rev-vdW-DF2 and optB88-vdW are close kin, so their agreement shows little. Gases are ideal, with their translation, rigid rotation, symmetry number and spin. Calculated vibrations are r²SCAN+rVV10's harmonic ones, of the whole molecule and of the surface's light atoms that it engages. A small imaginary one counts as real, and any under 50 cm⁻¹ is raised to that. Estimated vibrations come from a rule of ours, which turns a gas's rigid motions into soft vibrations and is fitted to calculated ones, so their prefactors are only typical ones. On 919 calculated states, most of them outside that fit, it misses the free energy's thermal part by 12% on average (about 13-fold in a rate at 280 °C), and by far more with bulky ligands, so it's shifted to match a like calculated state where there is one. For a bulky precursor that is bonded or reacting on an insulator's layer, that shift instead comes from fits of ours to how tightly its structure is held, made on about 4,000 calculated states. With each face left out in turn, they miss those states' thermal part by 5% on average (about threefold in a rate at 250 °C). They're less sure in the most crowded states, and at a top that is no saddle. Every site is taken to cover 0.2 nm², to match the calculated one, to ignore its neighbours and to trap each molecule that strikes it while it's empty. Desorption follows from that by detailed balance. “At once” marks a constant over kT/h, about 10¹³ s⁻¹, where this theory fails and no spread is given. A reaction's rate is how fast an unreacted site is converted for good, if that were its only reaction. A product can fall back until its by-product leaves, or until a further step uses it up, which is assumed to take a second. Only the time that a site spends unreacted is counted, so a rate can exceed that step's. The rate includes the wait for a molecule, so it can't exceed the collisions, and methods that all reach that limit may still differ on the barrier. Tunnelling, other conformers and a weakly bound molecule's free gliding are left out, so the spread isn't the whole error. These are single steps on an ideal face, and not rates of growth."}, "known_errors": ["This method's transition states missed our check against measurements: r²SCAN+rVV10 put 18 of 19, mostly of small molecules on silicon and metals, lower against the gas than experiments do, and was off by 0.38 eV on average (76% of their mean size, or 3.7 decades in a rate at 250 °C), and rev-vdW-DF2 by 0.30 eV (59%). A second check judged r²SCAN+rVV10's mean errors by pass marks that we fixed beforehand. Its measurements are mostly of small molecules, and its desorptions mostly of weakly bound ones, near 200 K. The 55 free-energy barriers to desorption from metals were 22% off, mostly too high, which passes, but is no better than guessing one value for all (rev-vdW-DF2 was 30% off, mostly too low, and misses). Without Au and Ag r²SCAN+rVV10's error is 32%, which would miss. The 31 on bare oxides and graphite were 18% off, which passes (rev-vdW-DF2 was 29% off, and misses). The 20 prefactors of desorption were 1.5 decades off, mostly too high, which only just passes, but is no better than guessing one value for all. The 16 free-energy barriers to a first reaction on metals were 26% off, mostly too low, which misses (rev-vdW-DF2 was 26% off, mostly too low, and misses). The 14 free-energy barriers to a layer's decomposition on metals were 51% off, mostly too high, which misses, and is no better than guessing one value for all (rev-vdW-DF2 was 50% off, and misses). The worst was four times too high, in a perfect layer that left its fragments no free site, and 3 more layers gave no value. The 10 chances that a precursor reacts at a collision were 4.2 decades off, too high in 8, which misses, and is no better than guessing one value for all (rev-vdW-DF2 was 4.0 decades off, too high in 8, and misses). About half of those references are our estimates from the dose that saturates a face, whereas the calculation is for its best site. The 12 chances that H₂ or CH₄ reacts at a collision with a metal were 1.6 decades off, too high in 12, which passes (rev-vdW-DF2 was 1.0 decades off, too high in 10, and passes). The 43 full layers' densities were 27% off, which misses. On metals the outcome was right for 42 of 43 molecules that react on heating, and 18 of 27 that leave whole, which misses. Another 5 of its slowest cases hadn't ended. No rate was checked for a precursor of Mo, Ru or Hf, on a native oxide, or for any precursor on a layer.", "The layer is one packing in a small periodic cell, on an ideal slab, and a missing molecule repeats in every cell. A real layer has a range of gaps, and boundaries and dirt, and can spread aside to make room. A co-reactant can also change it, as by hydrolysing a silane's remaining ligands. So these numbers don't say whether a real film grows. No barrier in a layer has been checked against a measurement.", "Forty cases on layers were searched again, from another seed and with twice the effort. In r²SCAN+rVV10, 76 bound states moved by 0.06 eV on average (5% of the binding), and three were lower by 0.2 to 0.9 eV. 126 reactions' tops moved by 0.15 eV (13% of their mean distance from the gas's level): 12 were lower by 0.2 to 1.3 eV, and 14 higher by 0.2 to 1.0. So the fastest rate at 250 °C moved over a hundredfold on 17 of 75 faces. Both searches share their potentials and their rules for sites, and can miss the same path.", "Outside the rates, energies are electronic ones, extrapolated to no smearing, with no zero-point, thermal or entropy terms and no spin–orbit coupling. They hold for this slab and coverage, and the slab's size wasn't varied for this case.", "These are calculated steps on ideal slabs, and no forecast of whether or where a film grows, even where the methods agree. A rule that we built on such steps called 22 of 50 published cases of selective deposition rightly (44%), where always saying “no selectivity” gets 25.", "The SiO₂ slab isn't in its lowest form. The values here count from the slab as it was prepared, unless they say otherwise."], "doubts": ["This is one patch of 1.5 nm² of one glass, whose sites differ from each other and from other patches'. It has strained small rings, and hollows about 5 Å deep."], "on_the_full_layer": {"the_layer_alone": {"room_above_the_roomiest_site_Å": 3.2, "gap_eV": {"r²SCAN+rVV10": 5.7, "HSE06-D3(BJ)": 6.59}, "band_edges_from_the_vacuum_eV": {"r²SCAN+rVV10": {"highest_filled": -6.93, "lowest_empty": -1.22}, "HSE06-D3(BJ)": {"highest_filled": -7.57, "lowest_empty": -0.97}}, "dipole_e_Å": 0.06}, "binding": {"value": {"quantity": "adsorption energy of the whole precursor, which is negative where it binds", "eV": {"r²SCAN+rVV10": -0.7, "HSE06-D3(BJ)": -0.75, "optB88-vdW": -0.87, "rev-vdW-DF2": -0.59, "ωB97M-V": -0.79}, "agreement": "The slab's 5 methods with dispersion agree on the sign, and span 0.28 eV, or 40% of r²SCAN+rVV10's value."}, "held_by": "no bond or hydrogen bond, going by distances", "shortest_distances_Å": {"its Al to an inhibitor's C": 2.63}, "height_of_its_Al_above_the_undisturbed_layer's_highest_heavy_atom_Å": 0.9, "bader_charge_of_the_bound_molecule_e": 0.0}, "reactions": [{"sort": "exchange of its Et with the face's O–H", "equation": "O–H* + AlEt₃ → O–AlEt₂* + C₂H₆", "outcome": "DFT converged a saddle, which in the learned potential leads from the whole precursor to the products. On the way in between the inhibitors, the potential found no hump that lay above both its own top of the reaction and a level 1.1 eV under the gas.", "values": [{"quantity": "energy of the saddle, from the layer and the gas apart", "eV": {"r²SCAN+rVV10": 0.93, "HSE06-D3(BJ)": 1.03, "optB88-vdW": 0.84, "rev-vdW-DF2": 1.16, "ωB97M-V": 0.87}, "agreement": "The slab's 5 methods with dispersion agree on the sign, and span 0.32 eV, or 34% of r²SCAN+rVV10's value."}, {"quantity": "barrier, from the bound precursor to the saddle", "eV": {"r²SCAN+rVV10": 1.62, "HSE06-D3(BJ)": 1.78, "optB88-vdW": 1.71, "rev-vdW-DF2": 1.75, "ωB97M-V": 1.66}, "agreement": "The slab's 5 methods with dispersion span 0.16 eV, or 10% of r²SCAN+rVV10's value."}, {"quantity": "that top less the same reaction's on the clean face, each from its own reactants apart, in its own cell and at its own best site, which needn't be the same one", "eV": {"r²SCAN+rVV10": 1.95, "HSE06-D3(BJ)": 2.04, "optB88-vdW": 1.95, "rev-vdW-DF2": 2.05, "ωB97M-V": 1.74}, "agreement": "The slab's 5 methods with dispersion agree on the sign, and span 0.31 eV, or 16% of r²SCAN+rVV10's value."}, {"quantity": "reaction energy with all the products on the surface, from the layer and the gas apart", "eV": {"r²SCAN+rVV10": -2.14, "HSE06-D3(BJ)": -2.09, "optB88-vdW": -2.26, "rev-vdW-DF2": -1.89, "ωB97M-V": -2.29}, "agreement": "The slab's 5 methods with dispersion agree on the sign, and span 0.40 eV, or 19% of r²SCAN+rVV10's value."}, {"quantity": "reaction energy with its last product in the gas, from the layer and the gas apart", "eV": {"r²SCAN+rVV10": -2.02, "HSE06-D3(BJ)": -1.94, "optB88-vdW": -2.04, "rev-vdW-DF2": -1.76, "ωB97M-V": -2.14}, "agreement": "The slab's 5 methods with dispersion agree on the sign, and span 0.38 eV, or 19% of r²SCAN+rVV10's value."}], "states": [{"state": "the reaction's top", "energy_eV": 0.93, "lengths_Å": {"H95–C152": 1.48, "Al150–O94": 2.43, "O94–H95": 1.16, "Al150–C152": 2.11}, "height_of_its_Al_above_the_undisturbed_layer's_highest_heavy_atom_Å": -1.0, "bonded_neighbours_Å": {"O94": "H95 1.16, Si72 1.60", "H95": "O94 1.16, Al150 1.93", "Al150": "H95 1.93, C159 1.98, C166 1.99, C152 2.11, O96 1.99", "C152": "H157 1.09, H156 1.10, C151 1.53, Al150 2.11"}, "bader_charges_e": {"O94": -1.53, "H95": 0.48, "Al150": 2.42, "C152": -0.57}, "gap_eV": {"r²SCAN+rVV10": 4.1, "HSE06-D3(BJ)": 4.93}, "dipole_e_Å": -0.26}, {"state": "the products on the surface", "energy_eV": -2.14, "lengths_Å": {"H95–C152": 1.09, "Al150–O94": 1.75, "O94–H95": 6.78, "Al150–C152": 6.32}, "height_of_its_Al_above_the_undisturbed_layer's_highest_heavy_atom_Å": -1.6, "bonded_neighbours_Å": {"O94": "Si72 1.58, Al150 1.75", "H95": "C152 1.09", "Al150": "O94 1.75, O96 1.97, C166 1.97, C159 1.99", "C152": "H156 1.09, H95 1.09, H157 1.09, C151 1.52"}, "bader_charges_e": {"O94": -1.69, "H95": -0.02, "Al150": 2.45, "C152": 0.06}, "gap_eV": {"r²SCAN+rVV10": 4.05, "HSE06-D3(BJ)": 4.9}, "dipole_e_Å": -0.15}, {"state": "the surface without what leaves", "energy_eV": -2.02, "lengths_Å": {"Al150–O94": 1.75}, "height_of_its_Al_above_the_undisturbed_layer's_highest_heavy_atom_Å": -1.5, "bonded_neighbours_Å": {"O94": "Si72 1.58, Al150 1.75", "Al150": "O94 1.75, O96 1.98, C166 1.96, C159 1.99"}, "bader_charges_e": {"O94": -1.69, "Al150": 2.45}, "gap_eV": {"r²SCAN+rVV10": 4.01, "HSE06-D3(BJ)": 4.87}, "dipole_e_Å": -0.17}], "positions_Å": {"the reaction's top": "Si72 8.31 6.23 14.72; O94 8.36 4.86 15.53; H95 8.81 4.86 16.59; O96 6.64 2.92 15.96; Al150 7.55 3.75 17.53; C151 9.50 6.28 18.26; C152 9.32 4.79 17.99; H153 10.37 6.49 18.89; H154 9.63 6.86 17.34; H155 8.63 6.69 18.77; H156 9.10 4.30 18.95; H157 10.25 4.33 17.67; C158 6.34 5.09 19.85; C159 6.28 5.05 18.31; H160 7.36 5.18 20.22; H161 5.77 5.94 20.26; H162 5.92 4.18 20.29; H163 5.23 4.98 18.01; H164 6.61 6.02 17.92; C165 7.81 1.72 19.73; C166 8.15 2.00 18.26; H167 8.25 0.79 20.11; H168 8.17 2.52 20.39; H169 6.73 1.65 19.89; H170 7.82 1.15 17.65; H171 9.24 2.01 18.15"}}, {"sort": "an attack across the Si–O bond that anchors the inhibitor", "equation": "O–[C₃H₉Si]* + AlEt₃ → O–AlEt₂* + [C₃H₉Si]Et", "outcome": "DFT converged a saddle, which in the learned potential leads from the whole precursor to the products. On the way in between the inhibitors, the potential found no hump that lay above both its own top of the reaction and a level 1.1 eV under the gas.", "values": [{"quantity": "energy of the saddle, from the layer and the gas apart", "eV": {"r²SCAN+rVV10": 1.17, "HSE06-D3(BJ)": 1.29, "optB88-vdW": 1.05, "rev-vdW-DF2": 1.32, "ωB97M-V": 1.04}, "agreement": "The slab's 5 methods with dispersion agree on the sign, and span 0.28 eV, or 24% of r²SCAN+rVV10's value."}, {"quantity": "barrier, from the bound precursor to the saddle", "eV": {"r²SCAN+rVV10": 1.87, "HSE06-D3(BJ)": 2.05, "optB88-vdW": 1.92, "rev-vdW-DF2": 1.9, "ωB97M-V": 1.84}, "agreement": "The slab's 5 methods with dispersion span 0.21 eV, or 11% of r²SCAN+rVV10's value."}, {"quantity": "reaction energy with all the products on the surface, from the layer and the gas apart", "eV": {"r²SCAN+rVV10": -1.88, "HSE06-D3(BJ)": -1.88, "optB88-vdW": -2.02, "rev-vdW-DF2": -1.73, "ωB97M-V": -1.95}, "agreement": "The slab's 5 methods with dispersion agree on the sign, and span 0.29 eV, or 15% of r²SCAN+rVV10's value."}, {"quantity": "reaction energy with its last product in the gas, from the layer and the gas apart", "eV": {"r²SCAN+rVV10": -1.38, "HSE06-D3(BJ)": -1.31, "optB88-vdW": -1.29, "rev-vdW-DF2": -1.27, "ωB97M-V": -1.36}, "agreement": "The slab's 5 methods with dispersion agree on the sign, and span 0.11 eV, or 8% of r²SCAN+rVV10's value."}], "states": [{"state": "the reaction's top", "energy_eV": 1.17, "lengths_Å": {"Si137–C152": 2.65, "Al150–O97": 1.91, "Si137–O97": 1.94, "Al150–C152": 2.06}, "height_of_its_Al_above_the_undisturbed_layer's_highest_heavy_atom_Å": -0.6, "bonded_neighbours_Å": {"O97": "Si79 1.67, Si137 1.94, Al150 1.91", "Si137": "C138 1.87, C146 1.90, C142 1.90, O97 1.94", "Al150": "O97 1.91, C159 1.98, C166 1.98, C152 2.06", "C152": "H157 1.09, H156 1.11, C151 1.53, Al150 2.06"}, "bader_charges_e": {"O97": -1.72, "Si137": 2.85, "Al150": 2.42, "C152": -0.63}, "gap_eV": {"r²SCAN+rVV10": 3.76, "HSE06-D3(BJ)": 4.62}, "dipole_e_Å": -0.31}, {"state": "the products on the surface", "energy_eV": -1.88, "lengths_Å": {"Si137–C152": 1.88, "Al150–O97": 1.78, "Si137–O97": 4.43, "Al150–C152": 4.16}, "height_of_its_Al_above_the_undisturbed_layer's_highest_heavy_atom_Å": -1.4, "bonded_neighbours_Å": {"O97": "Si79 1.58, Al150 1.78", "Si137": "C142 1.87, C138 1.87, C146 1.88, C152 1.88", "Al150": "O97 1.78, O94 1.97, C166 1.96, C159 1.97", "C152": "H156 1.10, H157 1.10, C151 1.53, Si137 1.88"}, "bader_charges_e": {"O97": -1.68, "Si137": 2.93, "Al150": 2.45, "C152": -0.68}, "gap_eV": {"r²SCAN+rVV10": 3.94, "HSE06-D3(BJ)": 4.8}, "dipole_e_Å": -0.32}, {"state": "the surface without what leaves", "energy_eV": -1.38, "lengths_Å": {"Al150–O97": 1.77}, "height_of_its_Al_above_the_undisturbed_layer's_highest_heavy_atom_Å": -1.5, "bonded_neighbours_Å": {"O97": "Si79 1.58, Al150 1.77", "Al150": "O97 1.77, O94 1.96, C166 1.96, C159 1.97"}, "bader_charges_e": {"O97": -1.68, "Al150": 2.46}, "gap_eV": {"r²SCAN+rVV10": 3.89, "HSE06-D3(BJ)": 4.75}, "dipole_e_Å": -0.31}]}], "rates": {"celsius": [150, 250, 350], "gas_pressure_Pa": 10, "log10_collisions_with_a_site_per_second": [4.4, 4.3, 4.3], "the_whole_molecule": {"vibrations": "estimated", "entropy_of_adsorption_J_per_mol_K_at_250_C_and_1_bar": -180, "desorption": {"log10_prefactor_per_second_at_250_C": 17.5, "arrhenius_activation_energy_eV_at_250_C": {"r²SCAN+rVV10": 0.59, "rev-vdW-DF2": 0.47, "optB88-vdW": 0.76, "HSE06-D3(BJ)": 0.64, "ωB97M-V": 0.68}, "log10_rate_constant_per_second": {"r²SCAN+rVV10": [10.5, 11.9, 12.8], "rev-vdW-DF2": [11.8, 13.0, "at once"], "optB88-vdW": [8.4, 10.2, 11.4], "HSE06-D3(BJ)": [9.9, 11.4, 12.3], "ωB97M-V": [9.4, 11.0, 12.0], "spread": [3.4, 2.8, null]}}, "log10_share_of_sites_taken_if_it_did_not_react": {"r²SCAN+rVV10": [-6.1, -7.5, -8.5], "rev-vdW-DF2": [-7.5, -8.6, -9.4], "optB88-vdW": [-4.1, -5.9, -7.1], "HSE06-D3(BJ)": [-5.5, -7.0, -8.1], "ωB97M-V": [-5.0, -6.6, -7.7], "spread": [3.4, 2.7, 2.3]}}, "reactions": [{"equation": "O–H* + AlEt₃ → O–AlEt₂* + C₂H₆", "vibrations": "calculated and estimated", "over_its_transition_state_from_the_bound_molecule": {"log10_prefactor_per_second_at_250_C": 9.9, "arrhenius_activation_energy_eV_at_250_C": {"r²SCAN+rVV10": 1.56, "rev-vdW-DF2": 1.69, "optB88-vdW": 1.65, "HSE06-D3(BJ)": 1.72, "ωB97M-V": 1.6}, "log10_rate_constant_per_second": {"r²SCAN+rVV10": [-8.7, -5.1, -2.7], "rev-vdW-DF2": [-10.2, -6.4, -3.8], "optB88-vdW": [-9.7, -6.0, -3.4], "HSE06-D3(BJ)": [-10.5, -6.6, -4.0], "ωB97M-V": [-9.1, -5.5, -3.0], "spread": [1.8, 1.5, 1.3]}}, "log10_reverse_rate_constant_per_second": {"r²SCAN+rVV10": [-22.7, -15.9, -11.3], "rev-vdW-DF2": [-22.5, -15.7, -11.2], "optB88-vdW": [-23.0, -16.2, -11.5], "HSE06-D3(BJ)": [-23.3, -16.4, -11.7], "ωB97M-V": [-23.8, -16.8, -12.0], "spread": [1.3, 1.1, 0.8]}, "desorption_of_its_by_product": "at once", "log10_chance_that_a_colliding_molecule_reacts_before_it_leaves": {"r²SCAN+rVV10": [-19.2, -17.0, -15.5], "rev-vdW-DF2": [-22.1, -19.3, -17.4], "optB88-vdW": [-18.2, -16.2, -14.8], "HSE06-D3(BJ)": [-20.4, -18.0, -16.3], "ωB97M-V": [-18.5, -16.4, -15.0], "spread": [3.9, 3.1, 2.6]}, "log10_rate_per_site_per_second_if_it_were_the_only_reaction": {"r²SCAN+rVV10": [-14.8, -12.7, -11.2], "rev-vdW-DF2": [-17.7, -15.0, -13.1], "optB88-vdW": [-13.8, -11.8, -10.5], "HSE06-D3(BJ)": [-16.1, -13.7, -12.0], "ωB97M-V": [-14.1, -12.1, -10.7], "spread": [3.9, 3.2, 2.6]}}, {"equation": "O–[C₃H₉Si]* + AlEt₃ → O–AlEt₂* + [C₃H₉Si]Et, where the inhibitor's group is in square brackets", "vibrations": "estimated", "over_its_transition_state_from_the_bound_molecule": {"log10_prefactor_per_second_at_250_C": 9.0, "log10_rate_constant_per_second": {"r²SCAN+rVV10": [-13.4, -9.1, -6.2], "rev-vdW-DF2": [-13.8, -9.5, -6.5], "optB88-vdW": [-14.1, -9.7, -6.7], "HSE06-D3(BJ)": [-15.5, -10.9, -7.7], "ωB97M-V": [-13.0, -8.8, -6.0], "spread": [2.5, 2.1, 1.7]}}, "log10_rate_per_site_per_second_if_it_were_the_only_reaction": {"r²SCAN+rVV10": [-19.5, -16.7, -14.7], "rev-vdW-DF2": [-21.3, -18.1, -15.9], "optB88-vdW": [-18.1, -15.5, -13.7], "HSE06-D3(BJ)": [-21.1, -17.9, -15.7], "ωB97M-V": [-18.0, -15.5, -13.7], "spread": [3.3, 2.6, 2.2]}}]}}, "on_the_layer_with_one_molecule_missing": {"the_layer_alone": {"room_above_the_roomiest_site_Å": 4.3, "gap_eV": {"r²SCAN+rVV10": 5.64, "HSE06-D3(BJ)": 6.53}, "band_edges_from_the_vacuum_eV": {"r²SCAN+rVV10": {"highest_filled": -7.07, "lowest_empty": -1.43}, "HSE06-D3(BJ)": {"highest_filled": -7.71, "lowest_empty": -1.18}}, "dipole_e_Å": -0.1}, "binding": {"value": {"quantity": "adsorption energy of the whole precursor, which is negative where it binds", "eV": {"r²SCAN+rVV10": -1.08, "HSE06-D3(BJ)": -1.07, "optB88-vdW": -1.2, "rev-vdW-DF2": -0.89, "ωB97M-V": -1.15}, "agreement": "The slab's 5 methods with dispersion agree on the sign, and span 0.31 eV, or 29% of r²SCAN+rVV10's value."}, "held_by": "bonding of its Al to the face's O", "shortest_distances_Å": {"its Al to the face's O": 2.05}, "height_of_its_Al_above_the_undisturbed_layer's_highest_heavy_atom_Å": -0.2, "bader_charge_of_the_bound_molecule_e": 0.03}, "reactions": [{"sort": "exchange of its Et with the face's O–H", "equation": "O–H* + AlEt₃ → O–AlEt₂* + C₂H₆", "outcome": "DFT converged a saddle, which in the learned potential leads from the whole precursor to the products. On the way in between the inhibitors, the potential found no hump that lay above both its own top of the reaction and a level 1.1 eV under the gas.", "values": [{"quantity": "energy of the saddle, from the layer and the gas apart", "eV": {"r²SCAN+rVV10": -0.43, "HSE06-D3(BJ)": -0.38, "optB88-vdW": -0.53, "rev-vdW-DF2": -0.24, "ωB97M-V": -0.41}, "agreement": "The slab's 5 methods with dispersion agree on the sign, and span 0.29 eV, or 67% of r²SCAN+rVV10's value."}, {"quantity": "barrier, from the bound precursor to the saddle", "eV": {"r²SCAN+rVV10": 0.65, "HSE06-D3(BJ)": 0.69, "optB88-vdW": 0.67, "rev-vdW-DF2": 0.65, "ωB97M-V": 0.74}, "agreement": "The slab's 5 methods with dispersion span 0.09 eV, or 14% of r²SCAN+rVV10's value."}, {"quantity": "that top less the same reaction's on the clean face, each from its own reactants apart, in its own cell and at its own best site, which needn't be the same one", "eV": {"r²SCAN+rVV10": 0.59, "HSE06-D3(BJ)": 0.63, "optB88-vdW": 0.58, "rev-vdW-DF2": 0.64, "ωB97M-V": 0.47}, "agreement": "The slab's 5 methods with dispersion agree on the sign, and span 0.17 eV, or 29% of r²SCAN+rVV10's value."}, {"quantity": "reaction energy with all the products on the surface, from the layer and the gas apart", "eV": {"r²SCAN+rVV10": -2.89, "HSE06-D3(BJ)": -2.83, "optB88-vdW": -3.02, "rev-vdW-DF2": -2.64, "ωB97M-V": -2.96}, "agreement": "The slab's 5 methods with dispersion agree on the sign, and span 0.38 eV, or 13% of r²SCAN+rVV10's value."}, {"quantity": "reaction energy with its last product in the gas, from the layer and the gas apart", "eV": {"r²SCAN+rVV10": -2.59, "HSE06-D3(BJ)": -2.49, "optB88-vdW": -2.59, "rev-vdW-DF2": -2.34, "ωB97M-V": -2.63}, "agreement": "The slab's 5 methods with dispersion agree on the sign, and span 0.29 eV, or 11% of r²SCAN+rVV10's value."}], "states": [{"state": "the reaction's top", "energy_eV": -0.43, "lengths_Å": {"H98–C147": 1.64, "Al138–O97": 1.97, "O97–H98": 1.09, "Al138–C147": 2.11, "Al138–O94": 2.94}, "height_of_its_Al_above_the_undisturbed_layer's_highest_heavy_atom_Å": -0.5, "bonded_neighbours_Å": {"O94": "H95 0.98, Si72 1.60", "O97": "H98 1.09, Si79 1.64, Al138 1.97", "H98": "O97 1.09, Al138 1.87", "Al138": "H98 1.87, C154 1.96, C140 1.96, C147 2.11, O97 1.97", "C147": "H151 1.10, H152 1.10, C146 1.54, Al138 2.11"}, "bader_charges_e": {"O94": -1.51, "O97": -1.56, "H98": 0.55, "Al138": 2.4, "C147": -0.62}, "gap_eV": {"r²SCAN+rVV10": 3.96, "HSE06-D3(BJ)": 4.81}, "dipole_e_Å": -0.32}, {"state": "the products on the surface", "energy_eV": -2.89, "lengths_Å": {"H98–C147": 1.09, "Al138–O97": 1.78, "O97–H98": 3.9, "Al138–C147": 4.7, "Al138–O94": 1.97}, "height_of_its_Al_above_the_undisturbed_layer's_highest_heavy_atom_Å": -1.1, "bonded_neighbours_Å": {"O94": "H95 1.01, Si72 1.65, Al138 1.97", "O97": "Si79 1.58, Al138 1.78", "H98": "C147 1.09", "Al138": "O97 1.78, O94 1.97, C140 1.96, C154 1.97", "C147": "H152 1.09, H98 1.09, H151 1.09, C146 1.52"}, "bader_charges_e": {"O94": -1.57, "O97": -1.68, "H98": -0.03, "Al138": 2.45, "C147": 0.04}, "gap_eV": {"r²SCAN+rVV10": 3.78, "HSE06-D3(BJ)": 4.64}, "dipole_e_Å": -0.38}, {"state": "the surface without what leaves", "energy_eV": -2.59, "lengths_Å": {"Al138–O97": 1.78, "Al138–O94": 1.97}, "height_of_its_Al_above_the_undisturbed_layer's_highest_heavy_atom_Å": -1.1, "bonded_neighbours_Å": {"O94": "H95 1.00, Si72 1.65, Al138 1.97", "O97": "Si79 1.58, Al138 1.78", "Al138": "O97 1.78, O94 1.97, C140 1.96, C154 1.97"}, "bader_charges_e": {"O94": -1.57, "O97": -1.68, "Al138": 2.45}, "gap_eV": {"r²SCAN+rVV10": 3.76, "HSE06-D3(BJ)": 4.61}, "dipole_e_Å": -0.38}], "positions_Å": {"the reaction's top": "Si72 8.33 6.21 14.64; Si79 11.24 6.54 14.86; O94 8.64 4.87 15.46; H95 7.96 4.23 15.75; O97 11.38 5.29 15.91; H98 12.13 5.27 16.70; Al138 10.55 5.07 17.69; C139 9.61 3.11 19.66; C140 9.64 3.40 18.15; H141 9.09 2.17 19.89; H142 10.61 3.02 20.09; H143 9.10 3.90 20.21; H144 8.61 3.49 17.80; H145 10.04 2.54 17.61; C146 13.26 6.50 18.49; C147 12.58 5.14 18.27; H148 12.56 7.25 18.87; H149 14.09 6.44 19.21; H150 13.67 6.90 17.56; H151 13.32 4.41 17.93; H152 12.28 4.73 19.25; C153 9.45 6.98 19.67; C154 9.76 6.80 18.17; H155 8.69 6.27 20.01; H156 10.33 6.81 20.29; H157 9.08 7.98 19.90; H158 10.44 7.59 17.85; H159 8.84 6.98 17.60"}}, {"sort": "an attack across the Si–O bond that anchors the inhibitor", "equation": "O–[C₃H₉Si]* + AlEt₃ → O–AlEt₂* + [C₃H₉Si]Et", "outcome": "DFT converged a saddle, which in the learned potential leads from the whole precursor to the products. On the way in between the inhibitors, the potential found no hump that lay above both its own top of the reaction and a level 1.1 eV under the gas.", "values": [{"quantity": "energy of the saddle, from the layer and the gas apart", "eV": {"r²SCAN+rVV10": 1.17, "HSE06-D3(BJ)": 1.32, "optB88-vdW": 1.22, "rev-vdW-DF2": 1.45, "ωB97M-V": 1.1}, "agreement": "The slab's 5 methods with dispersion agree on the sign, and span 0.35 eV, or 30% of r²SCAN+rVV10's value."}, {"quantity": "barrier, from the bound precursor to the saddle", "eV": {"r²SCAN+rVV10": 2.25, "HSE06-D3(BJ)": 2.39, "optB88-vdW": 2.42, "rev-vdW-DF2": 2.34, "ωB97M-V": 2.25}, "agreement": "The slab's 5 methods with dispersion span 0.17 eV, or 8% of r²SCAN+rVV10's value."}, {"quantity": "reaction energy with all the products on the surface, from the layer and the gas apart", "eV": {"r²SCAN+rVV10": -1.41, "HSE06-D3(BJ)": -1.38, "optB88-vdW": -1.4, "rev-vdW-DF2": -1.22, "ωB97M-V": -1.42}, "agreement": "The slab's 5 methods with dispersion agree on the sign, and span 0.20 eV, or 14% of r²SCAN+rVV10's value."}, {"quantity": "reaction energy with its last product in the gas, from the layer and the gas apart", "eV": {"r²SCAN+rVV10": -1.1, "HSE06-D3(BJ)": -1.03, "optB88-vdW": -0.97, "rev-vdW-DF2": -0.98, "ωB97M-V": -1.05}, "agreement": "The slab's 5 methods with dispersion agree on the sign, and span 0.13 eV, or 12% of r²SCAN+rVV10's value."}], "states": [{"state": "the reaction's top", "energy_eV": 1.17, "lengths_Å": {"Si112–C140": 2.27, "Al138–O96": 1.93, "Si112–O96": 1.94, "Al138–C140": 2.24}, "height_of_its_Al_above_the_undisturbed_layer's_highest_heavy_atom_Å": -0.9, "bonded_neighbours_Å": {"O96": "Si74 1.63, Si112 1.94, Al138 1.93", "Si112": "C113 1.89, C117 1.91, C121 1.92, C140 2.27, O96 1.94", "Al138": "O96 1.93, O94 2.09, C147 1.97, C154 1.99, C140 2.24, H145 2.02", "C140": "H144 1.09, H145 1.11, C139 1.53, Al138 2.24, Si112 2.27"}, "bader_charges_e": {"O96": -1.71, "Si112": 2.88, "Al138": 2.45, "C140": -0.63}, "gap_eV": {"r²SCAN+rVV10": 3.57, "HSE06-D3(BJ)": 4.36}, "dipole_e_Å": -0.36}, {"state": "the products on the surface", "energy_eV": -1.41, "lengths_Å": {"Si112–C140": 1.88, "Al138–O96": 1.75, "Si112–O96": 4.88, "Al138–C140": 3.91}, "height_of_its_Al_above_the_undisturbed_layer's_highest_heavy_atom_Å": -1.2, "bonded_neighbours_Å": {"O96": "Si74 1.57, Al138 1.75", "Si112": "C121 1.87, C117 1.87, C113 1.88, C140 1.88", "Al138": "O96 1.75, O94 1.94, C154 1.96, C147 1.97", "C140": "H145 1.10, H144 1.10, C139 1.53, Si112 1.88"}, "bader_charges_e": {"O96": -1.68, "Si112": 2.93, "Al138": 2.46, "C140": -0.68}, "gap_eV": {"r²SCAN+rVV10": 3.91, "HSE06-D3(BJ)": 4.77}, "dipole_e_Å": -0.32}, {"state": "the surface without what leaves", "energy_eV": -1.1, "lengths_Å": {"Al138–O96": 1.75}, "height_of_its_Al_above_the_undisturbed_layer's_highest_heavy_atom_Å": -1.2, "bonded_neighbours_Å": {"O96": "Si74 1.57, Al138 1.75", "Al138": "O96 1.75, O94 1.93, C154 1.97, C147 1.97"}, "bader_charges_e": {"O96": -1.68, "Al138": 2.46}, "gap_eV": {"r²SCAN+rVV10": 3.83, "HSE06-D3(BJ)": 4.7}, "dipole_e_Å": -0.34}]}], "rates": {"celsius": [150, 250, 350], "gas_pressure_Pa": 10, "log10_collisions_with_a_site_per_second": [4.4, 4.3, 4.3], "the_whole_molecule": {"vibrations": "estimated", "entropy_of_adsorption_J_per_mol_K_at_250_C_and_1_bar": -211, "desorption": {"log10_prefactor_per_second_at_250_C": 19.1, "arrhenius_activation_energy_eV_at_250_C": {"r²SCAN+rVV10": 0.96, "rev-vdW-DF2": 0.77, "optB88-vdW": 1.08, "HSE06-D3(BJ)": 0.94, "ωB97M-V": 1.02}, "log10_rate_constant_per_second": {"r²SCAN+rVV10": [7.7, 9.9, 11.4], "rev-vdW-DF2": [10.0, 11.7, 12.9], "optB88-vdW": [6.3, 8.7, 10.4], "HSE06-D3(BJ)": [7.9, 10.0, 11.5], "ωB97M-V": [6.9, 9.3, 10.8], "spread": [3.7, 3.0, 2.5]}}, "log10_share_of_sites_taken_if_it_did_not_react": {"r²SCAN+rVV10": [-3.3, -5.6, -7.1], "rev-vdW-DF2": [-5.6, -7.4, -8.6], "optB88-vdW": [-1.9, -4.4, -6.1], "HSE06-D3(BJ)": [-3.5, -5.7, -7.2], "ωB97M-V": [-2.5, -4.9, -6.5], "spread": [3.7, 3.0, 2.5]}}, "reactions": [{"equation": "O–H* + AlEt₃ → O–AlEt₂* + C₂H₆", "vibrations": "calculated and estimated", "over_its_transition_state_from_the_bound_molecule": {"log10_prefactor_per_second_at_250_C": 12.7, "arrhenius_activation_energy_eV_at_250_C": {"r²SCAN+rVV10": 0.57, "rev-vdW-DF2": 0.57, "optB88-vdW": 0.59, "HSE06-D3(BJ)": 0.61, "ωB97M-V": 0.66}, "log10_rate_constant_per_second": {"r²SCAN+rVV10": [6.0, 7.3, 8.1], "rev-vdW-DF2": [5.9, 7.2, 8.1], "optB88-vdW": [5.7, 7.0, 7.9], "HSE06-D3(BJ)": [5.5, 6.9, 7.8], "ωB97M-V": [4.9, 6.4, 7.4], "spread": [1.1, 0.9, 0.7]}}, "log10_reverse_rate_constant_per_second": {"r²SCAN+rVV10": [-14.7, -9.3, -5.6], "rev-vdW-DF2": [-13.9, -8.7, -5.1], "optB88-vdW": [-15.1, -9.7, -5.9], "HSE06-D3(BJ)": [-14.6, -9.2, -5.6], "ωB97M-V": [-15.8, -10.2, -6.4], "spread": [1.9, 1.5, 1.3]}, "desorption_of_its_by_product": {"log10_rate_constant_per_second": {"r²SCAN+rVV10": [12.9, "at once", "at once"], "rev-vdW-DF2": [12.9, "at once", "at once"], "optB88-vdW": [11.3, 12.1, 12.6], "HSE06-D3(BJ)": [12.4, 13.0, "at once"], "ωB97M-V": [12.4, 13.0, "at once"], "spread": [1.6, null, null]}}, "log10_chance_that_a_colliding_molecule_reacts_before_it_leaves": {"r²SCAN+rVV10": [-1.7, -2.6, -3.2], "rev-vdW-DF2": [-4.0, -4.5, -4.8], "optB88-vdW": [-0.7, -1.7, -2.5], "HSE06-D3(BJ)": [-2.4, -3.2, -3.7], "ωB97M-V": [-2.0, -2.9, -3.4], "spread": [3.3, 2.8, 2.3]}, "log10_rate_per_site_per_second_if_it_were_the_only_reaction": {"r²SCAN+rVV10": [2.7, 1.7, 1.1], "rev-vdW-DF2": [0.3, -0.2, -0.5], "optB88-vdW": [3.7, 2.6, 1.8], "HSE06-D3(BJ)": [2.0, 1.2, 0.6], "ωB97M-V": [2.4, 1.5, 0.9], "spread": [3.4, 2.8, 2.3]}}, {"equation": "O–[C₃H₉Si]* + AlEt₃ → O–AlEt₂* + [C₃H₉Si]Et, where the inhibitor's group is in square brackets", "vibrations": "estimated", "over_its_transition_state_from_the_bound_molecule": {"log10_prefactor_per_second_at_250_C": 10.0, "log10_rate_constant_per_second": {"r²SCAN+rVV10": [-16.9, -11.7, -8.3], "rev-vdW-DF2": [-17.9, -12.6, -9.0], "optB88-vdW": [-18.9, -13.4, -9.6], "HSE06-D3(BJ)": [-18.5, -13.1, -9.4], "ωB97M-V": [-16.9, -11.8, -8.3], "spread": [2.0, 1.7, 1.3]}}, "log10_rate_per_site_per_second_if_it_were_the_only_reaction": {"r²SCAN+rVV10": [-20.2, -17.3, -15.3], "rev-vdW-DF2": [-23.5, -20.0, -17.6], "optB88-vdW": [-20.8, -17.8, -15.7], "HSE06-D3(BJ)": [-22.0, -18.8, -16.5], "ωB97M-V": [-19.4, -16.7, -14.8], "spread": [4.1, 3.3, 2.8]}}]}}, "run_times": ["annealing of the layer with the learned potential PET-MAD and D3(BJ), 2 runs (137 to 149 atoms): 374 to 556 s each on 16 vCPUs (AMD EPYC).", "search for the precursor's poses on the layer with the learned potential PET-MAD and D3(BJ), 2 runs (159 to 171 atoms): 865 to 1,155 s each on 16 vCPUs (AMD EPYC, Intel Xeon).", "search for the precursor's reaction in the layer with the learned potential PET-MAD and D3(BJ), 4 runs (159 to 171 atoms): 2,577 to 3,488 s each on 16 vCPUs (AMD EPYC, Intel Xeon).", "r²SCAN+rVV10 relaxation of a molecule in the DFT code, with the learned potential PET-MAD choosing the steps, 4 runs (8 to 22 atoms): 30 to 130 s each on 8 vCPUs (AMD EPYC, Intel Xeon).", "r²SCAN+rVV10 single point of a molecule in the DFT code, with a search for lower electronic states, 4 runs (8 to 22 atoms): 32 to 113 s each on 8 vCPUs (AMD EPYC, Intel Xeon).", "r²SCAN+rVV10 relaxation, with the learned potential PET-MAD choosing the steps, 21 runs (137 to 171 atoms): 31 to 691 s each on 16 vCPUs (AMD EPYC, Intel Xeon).", "anneals by molecular dynamics, and relaxations with a learned potential, and not DFT, 6 runs (159 to 171 atoms): 131 to 179 s each on one shared H100.", "r²SCAN+rVV10 single point, with a search for lower electronic states, 16 runs (137 to 171 atoms): 62 to 208 s each on 16 vCPUs (AMD EPYC, Intel Xeon).", "r²SCAN+rVV10 search for a saddle in the DFT code, with the learned potential PET-MAD choosing the steps, 7 runs (159 to 171 atoms): 94 to 697 s each on 16 vCPUs (AMD EPYC, Intel Xeon).", "rev-vdW-DF2 single point, with a search for lower electronic states, 2 runs (137 to 149 atoms): 55 to 59 s each on 16 vCPUs (AMD EPYC).", "optB88-vdW single point, with a search for lower electronic states, 2 runs (137 to 149 atoms): 60 to 127 s each on 16 vCPUs (Intel Xeon).", "HSE06-D3(BJ) single point, with a search for lower electronic states (149 atoms): 14 s on one H200.", "ωB97M-V single point, with a search for lower electronic states (149 atoms): 26 s on one H200.", "rev-vdW-DF2 single point of a molecule in the DFT code, with a search for lower electronic states, 4 runs (8 to 22 atoms): 23 to 92 s each on 8 vCPUs (AMD EPYC, Intel Xeon).", "optB88-vdW single point of a molecule in the DFT code, with a search for lower electronic states, 4 runs (8 to 22 atoms): 23 to 39 s each on 8 vCPUs (AMD EPYC, Intel Xeon).", "HSE06-D3(BJ) single point of a molecule in the DFT code, with a search for lower electronic states (22 atoms): 24 s on 16 vCPUs (AMD EPYC).", "ωB97M-V single point of a molecule in the DFT code, with a search for lower electronic states (22 atoms): 132 s on 16 vCPUs (Intel Xeon).", "HSE06-D3(BJ) single point of a molecule in the DFT code, with a search for lower electronic states, 3 runs (8 to 20 atoms): 26 to 129 s each on 8 vCPUs (AMD EPYC, Intel Xeon).", "ωB97M-V single point of a molecule in the DFT code, with a search for lower electronic states, 3 runs (8 to 20 atoms): 76 to 272 s each on 8 vCPUs (AMD EPYC, Intel Xeon).", "rev-vdW-DF2 single points on 7 structures in the DFT code, with a search for lower electronic states, 2 runs (159 to 171 atoms): 315 to 897 s each on 16 vCPUs (AMD EPYC, Intel Xeon).", "optB88-vdW single points on 7 structures in the DFT code, with a search for lower electronic states, 2 runs (159 to 171 atoms): 658 to 1,003 s each on 16 vCPUs (Intel Xeon).", "HSE06-D3(BJ) single points on 7 structures in the DFT code, with a search for lower electronic states, 2 runs (159 to 171 atoms): 5,494 to 5,837 s each on 16 vCPUs (Intel Xeon).", "ωB97M-V single points on 7 structures in the DFT code, with a search for lower electronic states, 2 runs (159 to 171 atoms): 4,056 to 9,733 s each on 16 vCPUs (AMD EPYC, Intel Xeon).", "r²SCAN+rVV10 force constants by finite differences in the DFT code, 6 runs (137 to 171 atoms): 191 to 3,208 s each on 16 vCPUs (AMD EPYC, Intel Xeon).", "r²SCAN+rVV10 force constants by finite differences in the DFT code (22 atoms): 3,558 s on 8 vCPUs (Intel Xeon).", "HSE06-D3(BJ) single point, with a search for lower electronic states (137 atoms): 19 s on one H100.", "ωB97M-V single point, with a search for lower electronic states (137 atoms): 30 s on one H100."]}